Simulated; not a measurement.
{"formula": "Cs2NaAmBr6", "space_group": "Fm-3m", "property": "orbital make-up of the electronic states", "method": {"name": "r²SCAN+rVV10, with Löwdin's projections of the states", "program": "our DFT code", "known_error": "In our tests on 61 crystals, our DFT code and VASP agreed within 0.05 eV on a centre and 1 point on a share nine times in ten, but another choice of orbitals often changes a share by 10 to 60% of itself, and typically moves a centre by 0.1 eV, or by 0.3 for an early metal's d and 0.7 for a metal's p."}, "notes": ["Our DFT code projects the states on free atoms' orbitals, made orthogonal by Löwdin's method, and our own script averages over energy, so counts and shares are approximate.", "A shell's centre is the mean energy of the middle 80% of its filled states, over all its element's atoms, and its marks are the means around their 10% and 90% points. Its count includes its share of the bonds, so a formally empty shell has one too.", "Energies are from the valence-band top, and states are counted down to −12 eV, or −17 for Cs 5p, Am 6d and Br 4p. A shell may have gaps between its marks, so its centre is a mean and needn't be a level. Weight in a distant band can pull a mark far out, and the centre too.", "In reality the 5f states of Am are much changed by spin–orbit coupling and by correlation, which are left out, so their figures are only a rough guide.", "The shares of the highest filled and the lowest empty state are means over any states that are degenerate with them. Those within 0.3 eV can differ, since a flatter band nearby can outweigh that state.", "The rest of the states lies in shells that aren't named, such as most elements' outer s, or in no orbital, as between the atoms. Most metals' empty p shells aren't projected on, so their neighbours' counts and shares take in part of that weight.", "The empty d shell of Cs isn't projected on, so the other atoms' shares take in part of that weight.", "The d shell of Am is wide enough to take in part of the neighbours' states, so its weight in the filled states can be too high.", "These states are calculated without spin–orbit coupling, which would split Br 4p and Cs 5p.", "The remaining notes are on the crystal's structure and ground state.", "Nearly all the compounds of Am from which the hull is built are copies of like elements' compounds, so a missing competing phase is likelier than usual.", "A partly filled 5f shell has several states in r²SCAN, and a calculation can end in one that is up to 0.1 eV per atom above the lowest, with another gap and another ranking of the magnetic orders. In our tests against measurement, r²SCAN bound trivalent americium too weakly, by about 0.8 eV for each Am atom, and tetravalent by 0.4. So it can make americium divalent where it really isn't.", "The ground state's moments on americium are the spins alone, without the orbital moments that spin–orbit coupling brings. In trivalent americium, the usual kind, the orbital moment cancels the spin, so americium may really have no moment.", "r²SCAN puts the filled 5f levels of americium too high and the empty ones too low, so the real gap may be much wider than r²SCAN's, as it was by 1.5 to 2 eV in our tests of three dioxides.", "With spin–orbit coupling a gap in r²SCAN+rVV10 is usually too narrow, so it needn't be nearer the real one than the gap without.", "r²SCAN+rVV10 can choose the wrong magnetic order, or give one to a crystal that really has none."], "caution": "The crystal's structure or ground state is in some doubt; see the notes after the results.", "values": {"filled_shells": {"Cs 5p": {"electrons_per_atom": 6.0, "centre_eV": -7.58, "lower_mark_eV": -7.6, "upper_mark_eV": -7.5}, "Am 6d": {"electrons_per_atom": 2.0, "centre_eV": null, "lower_mark_eV": null, "upper_mark_eV": -2.1}, "Am 5f": {"electrons_per_atom": 6.3, "centre_eV": -0.74, "lower_mark_eV": -2.0, "upper_mark_eV": -0.1}, "Br 4p": {"electrons_per_atom": 5.5, "centre_eV": -2.04, "lower_mark_eV": -3.0, "upper_mark_eV": -1.2}}, "shares_within_0.3_eV_of_the_valence_band_top_percent": {"Am 5f": 76, "Br 4p": 23, "the rest": 1}, "shares_within_0.3_eV_of_the_conduction_band_bottom_percent": {"Am 5f": 83, "Br 4p": 15, "the rest": 1}, "shares_of_the_highest_filled_state_percent": {"Am 5f": 67, "Br 4p": 32, "the rest": 1}, "shares_of_the_lowest_empty_state_percent": {"Am 5f": 90, "Br 4p": 7, "the rest": 2}, "other_spins_edge_below_the_valence_band_top_eV": 0.99, "other_spins_edge_above_the_conduction_band_bottom_eV": 2.65, "top_and_bottom_have_opposite_spins": false}, "structure": {"cell": {"a": 11.331}, "sites": [["Cs", "8c", 0.25, 0.25, 0.25], ["Na", "4a", 0, 0, 0], ["Am", "4b", 0.5, 0.5, 0.5], ["Br", "24e", 0.2501, 0, 0]], "relaxed_in": "r²SCAN+rVV10", "starting_structure": "a guess, made by putting other elements into another crystal's structure, with its cell estimated from like compounds, by learned potentials and a fit to DFT's volumes"}, "ground_state": {"method": "r²SCAN+rVV10", "program": "our DFT code", "energy_above_hull_meV_per_atom": 3, "magnetic_order": "ferromagnetic", "kind_of_order_is_decided_in_this_method": false}, "notes_on_the_results": {"notes": ["Part of Am 6d lies far down, among the s bands, which pull its lower mark down to −14.2 eV, and can pull its centre too, which comes out at −4.83 eV, so neither is given as a value.", "The highest energy at which Cs 5p holds most of the states is −7.53 eV, and the next band begins 3.50 eV above that.", "The remaining notes are on the crystal's structure and ground state.", "The magnetic order is undecided, since the lowest states are too close to rank with confidence.", "A distortion to a lower symmetry strains the crystal by up to 1.1% and shifts atoms by up to 0.02 Å, which is averaged out in the structure that is given."]}, "run_times": {"this_property": ["Our DFT code, r²SCAN+rVV10 single point with density of states (10 atoms, 5×5×5 k-mesh, 9×9×9 k-mesh for the density of states, spin-polarised): 75 s on 16 vCPUs (Intel Xeon)."]}}